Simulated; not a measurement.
{"formula": "Sc2Cu3Ag", "space_group": "P4mm", "property": "optical response and colour of a metal", "method": {"name": "r²SCAN", "program": "dft", "known_error": "In our tests on 21 metals, its reflectance near 633 nm missed the measured one by 4 percentage points in the median, but by 19 to 28 in copper, TiN and AuAl₂, and in an earlier test by 38 in VN."}, "notes": ["The spectrum is that of independent particles, without local fields or spin–orbit coupling. The free electrons' damping isn't calculated, but taken as 0.1 eV. The transitions between bands are smeared by 0.1 eV, and their lifetimes, which would smooth peaks and dips, are left out.", "A reflectance is a flat surface's at normal incidence, and the colour is that of its mirror reflection in daylight. They and ε are means over polarisations. The film is free-standing and has that mean ε, and the sunlight is AM1.5G. The sphere is far smaller than the wavelength, and a value for a range is a mean over photon energy. The dip is the lowest clear local minimum from 390 to 750 nm, and its place is only rough.", "r²SCAN puts the filled d bands of Cu too high, so any transitions from them begin too low, in a true metal by some tenths of an eV.", "The lowest plasmon is taken as the first energy at which ε₁ rises through zero with an ε₂ under 2, or under 5 if that zero is sharp. The strongest peak of energy loss can lie far higher. Over 8 eV ε₁ often grazes zero, so the plasmon can be many eV wide, and another zero could have counted. Its energy hasn't been tested against measurement."], "values": {"unscreened_plasma_energy_of_free_electrons_eV": 4.22, "least_unscreened_plasma_energy_over_polarisations_eV": 3.52, "polarisation_of_plasmon_and_onset": "across c", "lowest_plasmon_eV": 11.9, "interband_onset_eV": null, "reflectance_percent": {"450 nm": 47, "550 nm": 47, "633 nm": 44, "650 nm": 44}, "permittivity_at_633_nm": {"ε1": 5.8, "ε2": 16}, "dip_in_reflectance": {"wavelength_nm": 680, "reflectance_percent": 44}, "interband_ε2": {"0.5 eV": 26, "0.75 eV": 12, "1 eV": 14, "1.25 eV": 21, "1.5 eV": 15, "2 eV": 16, "3 eV": 9.9, "5 eV": 9.0}, "colour_CIELAB": {"L*": 74, "a*": -5, "b*": -1, "C*": 5}, "sunlight_absorbed_by_an_opaque_piece_percent": 49, "daylight_through_a_10_nm_film_percent": 26, "width_of_hyperbolic_range_eV": 0.0, "absorption_of_a_small_sphere_in_water_um2_per_um3": {"400 to 700 nm": 16, "700 to 1350 nm": 7.6}, "mean_interband_ε2_from_800_to_2500_nm": 16}, "structure": {"cell": {"a": 3.338, "c": 8.503}, "sites": [["Sc", "1a", 0, 0, 0], ["Sc", "1b", 0.5, 0.5, 0.4789], ["Cu", "1a", 0, 0, 0.3148], ["Cu", "1a", 0, 0, 0.6448], ["Cu", "1b", 0.5, 0.5, 0.1646], ["Ag", "1b", 0.5, 0.5, 0.8115]], "relaxed_in": "r²SCAN", "starting_structure": "a calculated one from the Open Quantum Materials Database"}, "ground_state": {"method": "r²SCAN", "program": "dft", "energy_above_hull_meV_per_atom": 19, "magnetic_order": "none"}, "notes_on_the_results": {"notes": ["The free electrons' plasma energy is 4.22 eV (4.5 across c and 3.5 along c). The plasmon is given for light polarised across c, where the crystal conducts best. That polarisation's ε₁ first rises through zero at 1.02 eV, but with an ε₂ of 17 that is too damped to count as a plasmon. The lowest zero that is sharp, or has little loss, is the plasmon at 11.90 eV.", "Up to 8 eV, the mean ε₂ of the transitions between bands has local peaks of 22 at 1.2 eV, 20 at 2.4 eV and 15 at 4.3 eV. For light polarised across c, the ε₂ of the transitions between bands is already over 1 at 0.3 eV, the lowest energy that is looked at, so no onset is given. A clear window, in which it stays under 1 just above the plasmon, is looked for only where the plasmon lies under 5 eV.", "At 633 nm, by axis, ε is 4.9 + 12i across c and 7.7 + 22i along c. Depending on the polarisation, it reflects 41% across c and 51% along c, a contrast of 11 points by the unrounded values.", "The absorption of a small sphere of it in water has no strong, clear peak between 0.5 and 5 eV, but rises to 58 μm² per μm³ by 5 eV. The sphere's plasmon needs ε₁ near −3.5 and a small ε₂.", "From 2.37 eV to 3.01 eV, ε₁ is negative for one polarisation and positive for another, and that is the widest of several such stretches. But to count as hyperbolic it has to be larger in size than ε₂ in both, and no such range is 0.05 eV wide. Within that stretch it comes nearest at 2.92 eV, where ε is 2.0 + 11i across c and −1.6 + 8.1i along c."]}, "run_times": {"this_property": ["r²SCAN single point with independent-particle optics (6 atoms, 600 k-points, 300-point k-mesh for the optics, 90 bands, k·p interpolation between the k-points): 43 s on 4 vCPUs (AMD EPYC)."]}}